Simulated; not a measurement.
{"formula": "BiSn4Se5", "space_group": "I4", "property": "Mössbauer parameters", "of": {"nucleus": "119Sn"}, "method": {"name": "r²SCAN+rVV10", "program": "dft", "known_error": "In our tests its isomer shifts missed 27 measured ones by 0.12 mm/s on average, and its splittings were typically a quarter off, and too large for tin(II)."}, "notes": ["The parameters are for atoms at rest. Velocities are for the γ ray of 23.87 keV. The splitting has the sign of eQVzz, for the excited level's tabulated quadrupole moment Q of −132 mb (Stone, IAEA, INDC(NDS)-0833, 2021).", "The isomer shift is against CaSnO₃ or SnO₂, from the density at the nucleus by a straight line that is fitted to the measured shifts of 27 sites. How well it ranks similar crystals hasn't been tested.", "Spin–orbit coupling is left out, which can move the gradients at and beside Bi and Sn. In our tests it moved some heavy elements' by next to nothing, and Bi's in Bi₂Se₃ by over half."], "structure": {"cell": {"a": 9.46, "c": 6.124}, "sites": [["Bi", "2a", 0, 0, 0], ["Sn", "8c", 0.1017, 0.2975, 0.5064], ["Se", "2a", 0, 0, 0.4863], ["Se", "8c", 0.1003, 0.2983, 0.0418]], "relaxed_in": "r²SCAN+rVV10", "starting_structure": "a calculated one from the Alexandria database"}, "values": {"sites": {"Sn": {"isomer_shift_mm_per_s": 3.62, "quadrupole_splitting_mm_per_s": 0.27, "Vzz_1e21_V_per_m2": -3.26, "asymmetry": 0.19, "Vzz_axis": "towards a neighbouring Se"}}}, "ground_state": {"method": "r²SCAN+rVV10", "program": "dft", "energy_above_hull_meV_per_atom": 85, "magnetic_order": "none"}, "notes_on_the_results": {"notes": ["At Sn, a coarser mesh of k-points changes the quadrupole splitting by 0.02 mm/s.", "By Löwdin's projections, Sn's valence shell holds 1.88 s and 1.79 p electrons, of which the p orbital along the axis of Vzz holds 0.62 electrons, and the two across it 0.59 each on average. These counts move charge from anions to cations, so they compare only between sites with like neighbours, and to about 0.03 electron. In our tests an imbalance of under 0.2 electron followed the gradient poorly. In a few test crystals an s electron was worth about +3.6 mm/s of shift, and a p electron −0.4."]}, "run_times": {"this_property": ["r²SCAN+rVV10 single point with electric field gradients, 2 runs (10 atoms): 27 s (768 k-points) and 40 s (1,440 k-points) on 16 vCPUs (AMD EPYC).", "r²SCAN+rVV10 single point (10 atoms, 320 k-points): 18 s on 16 vCPUs (AMD EPYC).", "Together these used 23 vCPU-minutes."]}}